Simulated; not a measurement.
{"formula": "Y2Fe3Rh", "space_group": "P6_3/mmc", "property": "relaxed structure and formation energy", "method": {"name": "r²SCAN", "program": "dft", "known_error": "On magnetic metals in our tests, it missed measured formation enthalpies by 0.08 eV per atom and volumes by 2% on average. Its competing phases and elements may have used any of our builds. Put on one zero, their energies agreed within 0.13 meV per atom in nine of ten, but about one magnetic run in fifty ended in another state."}, "notes": ["A learned potential took the relaxation's first steps, and DFT finished it. No distortion of lower symmetry was looked for, except any that an order of spins or orbitals brings, so the crystal may be unstable against one.", "The hull is built from a list of measured and predicted phases of these elements, in the same method. Most of those were relaxed by a learned potential and then loosely by DFT, which in a few left the potential's cell as it was.", "In our tests the cohesive energies of 22 transition metals missed by 0.4 eV per atom on average, and a compound carries its elements' errors in proportion.", "The states at the Fermi level are averaged over about 0.1 eV.", "The formation energy is relative to hcp Y (ferromagnetic in r²SCAN, unlike the real metal; the moments lower that metal by about 40 meV per Y atom), ferromagnetic bcc Fe and fcc Rh.", "Our list of phases has no other structure of this formula, so none was compared.", "r²SCAN puts the magnetic metals Cr, Fe and Co too low in energy beside many of their compounds, so one that has been made can seem unstable, most of all where that element is among its competing phases. In our tests, the formation energies of CoSb, Co₂P, Zr₂Co, HfCo₂, FeGe, FeSi and Cr₃Si lay about 0.1 to 0.2 eV per atom above measured ones, but those of Pt's alloys with Cr or Fe (CrPt₃, FePt, FePt₃ and Fe₃Pt) lay about as far below.", "r²SCAN can give a metal moments that are too large, or that the real one lacks, and can choose the wrong order."], "values": {"formation_energy_eV_per_atom": -0.215, "energy_above_hull_meV_per_atom": 119, "cohesive_energy_eV_per_atom": 4.83, "band_gap_eV": 0.0, "states_at_fermi_level_per_eV_per_atom": 0.62, "unenhanced_sommerfeld_coefficient_mJ_per_K2_per_mol_of_atoms": 1.46, "density_g_per_cm3": 7.22, "volume_Å3_per_atom": 17.19, "magnetic_order": "ferromagnetic", "kind_of_order_is_decided_in_this_method": true, "net_moment_μB_per_formula_unit": 6.84, "dimensions_of_bonding": 3, "is_polar": false, "nearest_neighbours_Å": {"Fe–Fe": 2.59, "Fe–Rh": 2.67, "Y–Rh": 3.05}, "neighbours": {"Y": "3 Rh at 3.05 Å, 9 Fe (6 at 3.07 and 3 at 3.15 Å) and 4 Y (3 at 3.20 and 1 at 3.29 Å)", "Fe": "4 Fe (2 at 2.59 and 2 at 2.60 Å), 2 Rh at 2.67 Å and 6 Y (4 at 3.07 and 2 at 3.15 Å) [icosahedron]", "Rh": "6 Fe at 2.67 Å and 6 Y at 3.05 Å [icosahedron]"}, "lowest_mixture_of_other_formulas": [{"formula": "Fe", "share_of_atoms": 0.5}, {"formula": "Y5Rh3", "space_group": "P4/ncc", "share_of_atoms": 0.267, "formation_energy_eV_per_atom": -0.737, "structure_is_by_analogy": true}, {"formula": "Y5Rh2", "space_group": "C2/c", "share_of_atoms": 0.233, "formation_energy_eV_per_atom": -0.586, "structure_is_by_analogy": true}], "energy_above_that_mixture_meV_per_atom": 119}, "structure": {"cell": {"a": 5.194, "c": 8.831}, "sites": [["Y", "4f", "1/3", "2/3", 0.0635], ["Fe", "6h", 0.8329, 0.6658, 0.25], ["Rh", "2a", 0, 0, 0]], "relaxed_in": "r²SCAN", "before_relaxation": {"source": "a calculated one from the Alexandria database", "space_group": "P6_3/mmc", "cell": {"a": 5.152, "c": 8.793}, "sites": [["Y", "4f", "1/3", "2/3", 0.0643], ["Fe", "6h", 0.8291, 0.6582, 0.25], ["Rh", "2a", 0, 0, 0]]}}, "run_times": {"relaxation_and_ground_state": ["The learned potential PET-OMat, first guess at the structure, which DFT may not use (12 atoms): 9 s on 4 vCPUs (AMD EPYC).", "r²SCAN single point (12 atoms, 75 k-points, spin-polarised): 38 s on 4 vCPUs (Intel Xeon).", "r²SCAN relaxation, 4 runs (spin-polarised): from 16 s (12 atoms, 320 k-points, 6 steps) to 75 s (24 atoms, 147 k-points, 8 steps) on 16 vCPUs (Intel Xeon), summing to 2.9 min.", "r²SCAN single point, 7 runs (12 atoms, light settings): from 15 s (196 k-points) to 63 s (196 k-points, spin-polarised) on 4 vCPUs (Intel Xeon), summing to 3.8 min.", "r²SCAN single point, 8 runs (spin-polarised): from 14 s (24 atoms, 96 k-points, light settings) to 56 s (24 atoms, 225 k-points) on 16 vCPUs (Intel Xeon), summing to 4.4 min.", "r²SCAN single point with band energies (12 atoms, 600 k-points, bands at 125 k-points, spin-polarised): 69 s on 16 vCPUs (Intel Xeon).", "Together these used 2.5 vCPU-hours."]}}